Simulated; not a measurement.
{"fragment": "SiHI3", "formula": "SiHI3", "face": "C54-TiSi₂(111)", "about": "Part of a network of reactions for the thermal atomic layer deposition of TiSi2 on itself. The slab was cut from the crystal at rev-vdW-DF2's lattice (a = 4.805, b = 8.267, c = 8.541 Å), and is 6.9 Å thick, with its lowest 42% of atoms held and Si outermost. In rev-vdW-DF2 it had the lowest surface energy of 26 endings of 9 low-index faces that aren't polar, each in its smallest cell, at chemical potentials midway between those of the film's equilibria with its two neighbouring solids. In rev-vdW-DF2's tests of this slab with Cl, CO and an adatom, a finer k-mesh than the energies' moved an energy of adsorption by up to 0.01 eV (1.1%), a wider cell (where the site was the same) by 0.006 eV (0.5%), and more held layers by 0.04 eV (3.5%), where the percentages are of those energies' mean size. The film is taken to be this form of the crystal, though it may grow in another, or be amorphous.", "method": "Plane-wave PAW DFT. rev-vdW-DF2 made the structures and vibrations, from starts that learned potentials proposed, and r²SCAN+rVV10, optB88-vdW and RPBE are single points on those structures. optB88-vdW is close kin to rev-vdW-DF2, so their agreement shows little, and RPBE has no dispersion, so it binds large fragments too weakly. A star marks what is adsorbed. Each fragment is alone in its cell on a clean face, where a film that grows is crowded and rough. Energies are electronic, with no zero-point energy unless they say so. The slab is Ti24Si48, with its lowest 30 atoms held, in a cell of 1.36 nm² by 25 Å, with a dipole correction. Its k-mesh is 2×2 shifted for structures and 3×3 for energies, which are extrapolated from a Gaussian smearing of 0.2 eV. Each energy had a search for lower electronic states. rev-vdW-DF2's also tested for a magnet, and the other methods have spin only where it found one. Free molecules and solids were relaxed in rev-vdW-DF2 too, in cells and meshes of their own, and each method has one cutoff for them and the slab. Atoms count as bonded within 1.22 times the sum of their covalent radii plus 0.1 Å, and hollows of different stacking aren't told apart. Wavenumbers are with the slab held still, so by the reduced mass the stretch of a bond to one of its atoms is too low, by up to about half where that atom is much the lighter.", "search": "The learned potential PET-MAD relaxed 112 starts, which were made by bringing the free molecule down onto the face, so a form that lies behind a barrier isn't among them. It then tried 64 changes to the lowest. Another learned potential relaxed 144 more starts. DFT relaxed 5 of the proposed structures.", "known_errors": ["Against 9 binding energies of H, O and small molecules on Ru, Rh and Ir, derived from measurements, the mean absolute error was 0.33 eV (29% of the mean size) in rev-vdW-DF2, 0.49 (43%) in r²SCAN+rVV10, 0.33 (29%) in optB88-vdW and 0.29 (25%) in RPBE. In rev-vdW-DF2, all of them were too strong. RPBE's error is mostly that of NH₃ and two alkanes, which it binds too weakly or not at all. In rev-vdW-DF2, 7 differences between them of over 0.2 eV (0.61 on average) were 25% off, and 100% had the right sign. So rev-vdW-DF2 missed our pass mark (0.2 eV and 25%, with differences under 50% off and 85% right in sign). Trends between faces are barely tested. No measured case had a halogen, a precursor or a large ligand, or was on Mo or a compound.", "A random 75 early fragments were searched again, about three times as hard and from another seed. In rev-vdW-DF2 that found a state over 0.1 eV lower (3% of a mean formation energy) in 6 of them, by at most 0.8 eV. The larger ones among them had had about 50 to 65 starts on PET-MAD, where later ones have 112."], "first_starts_that_became_something_else_on_PET-MAD": {"SiI2* + H* + I*": 1}, "adsorption_energy_eV": {"reaction": "SiHI3(g) → SiHI3*", "rev-vdW-DF2": -0.67, "r²SCAN+rVV10": -0.64, "optB88-vdW": -0.75, "RPBE": 0.43, "range": "1.18 eV, 190% of their mean size (0.11 eV without RPBE)", "signs": "differ, but only by RPBE's"}, "formation_energy_eV": {"reaction": "3 HI(g) + SiH4(g) → SiHI3* + 3 H2(g)", "rev-vdW-DF2": -2.69, "r²SCAN+rVV10": -2.75, "optB88-vdW": -2.82, "RPBE": -1.38, "range": "1.44 eV, 60% of their mean size (0.13 eV without RPBE)", "signs": "agree"}, "desorption": {"about": "Whole, by detailed balance with an ideal gas, assuming that every collision sticks with no barrier, on 15 sites a nm². It may react sooner. The adsorbate's atoms vibrate harmonically on a rigid slab, with imaginary modes and those under 50 cm⁻¹ raised to that, which understates the entropy of what is loosely bound.", "°C": [200, 300, 400], "rev-vdW-DF2_zero_point_change_on_adsorbing_eV": 0.01, "free_energy_of_adsorption_at_10_Pa_eV": {"rev-vdW-DF2": [0.67, 0.94, 1.2], "r²SCAN+rVV10": [0.7, 0.97, 1.23], "optB88-vdW": [0.59, 0.86, 1.12]}, "log10_rate_constant_per_s": {"rev-vdW-DF2": [10.8, 11.8, 12.5], "r²SCAN+rVV10": [11.1, 12.1, 12.7], "optB88-vdW": [9.9, 11.1, 11.9], "range": [1.2, 1.0, 0.8]}, "unbound_at_this_structure_or_too_weakly_bound_for_a_rate_in": ["RPBE"]}, "in_rev-vdW-DF2": {"bonded": "I to 1 Ti", "bonds_to_the_slab_Å": {"I4–Ti(s)": [3.15]}, "own_bonds_Å": {"I1–Si2": 2.45, "Si2–H3": 1.49, "Si2–I4": 2.52, "Si2–I5": 2.45}, "bader_charge_e": -0.02, "bader_charges_e": {"I1": -0.45, "Si2": 1.86, "H3": -0.6, "I4": -0.38, "I5": -0.45}, "work_function_eV": {"clean": 4.68, "with_it": 4.26}, "d_band_centre_of_the_bonded_atoms_when_clean_eV": 1.13, "largest_move_of_a_slab_atom_Å": 0.12, "wavenumbers_cm-1": "11 18 24 30 33 48 71 73 112 246 339 377 637 675 2155", "poses_and_their_eV_above_it_on_the_structures_mesh": [["I to 1 Ti", 0.0], ["no bond to the slab", 0.04], ["I to 1 Ti", 0.05]], "structure_Å": "I1 0.00 0.00 3.03; Si2 2.28 0.72 3.58; H3 2.59 0.37 4.99; I4 3.93 -0.55 2.15; I5 2.55 3.13 3.27; Ti(s) 3.21 -0.14 -0.89"}, "doubts": ["Some of these results are doubtful; see the notes after them."], "notes_on_the_results": {"doubts": ["In DFT 2 of its 5 starts didn't stay whole, and the lowest of those became SiI3* + H*, so this minimum may be a high and short-lived one, whose energy is no guide to how strongly the face binds it."]}, "run_times": ["a search for a fragment's poses with the learned potential PET-MAD (77 atoms): 488 s on 16 vCPUs (AMD EPYC).", "relaxations with a learned potential, and not DFT (77 atoms): 17 s on one shared H100.", "rev-vdW-DF2 relaxation of a slab, 6 runs (72 to 77 atoms): 25 to 241 s each on 16 vCPUs (AMD EPYC).", "rev-vdW-DF2 single point on a slab, with a search for lower electronic states, 4 runs (72 to 77 atoms): 14 to 292 s each on 16 vCPUs (AMD EPYC).", "r²SCAN+rVV10 single point on a slab, with a search for lower electronic states, 2 runs (72 to 77 atoms): 85 to 189 s each on 16 vCPUs (AMD EPYC).", "optB88-vdW single point on a slab, with a search for lower electronic states, 2 runs (72 to 77 atoms): 27 to 53 s each on 16 vCPUs (AMD EPYC).", "RPBE single point on a slab, with a search for lower electronic states, 2 runs (72 to 77 atoms): 19 to 55 s each on 16 vCPUs (AMD EPYC).", "rev-vdW-DF2 force constants of an adsorbate by finite differences in the DFT code (77 atoms): 536 s on 16 vCPUs (AMD EPYC)."]}